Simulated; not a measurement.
{"material": "amorphous SiO₂/largely crystalline HfO₂ with an oxide layer of 50% Ce and 50% Ge", "family": "dipole layers between amorphous silica and largely crystalline hafnia", "design": {"dopant": "Ge", "codopant": "Ce", "share": 50}, "added_cations_1e14_per_cm2": {"Ce": 3.63, "Ge": 3.63}, "method": "Learned potentials made this structure. NEP89 quenched the two films, and PET-MAD relaxed them, and then, with every mass set to 25 u, melted the middle of the stack at 5000 K, held it at 3200 K for 4.5 ps, cooled it to 1400 K in 9 ps and then to 100 K, and relaxed it. r²SCAN at 500 eV (PAW, Γ point, dipole correction) then relaxed it for up to 12 steps, towards 0.12 eV/Å. Atoms tagged 0 stayed where the potentials put them, and those tagged 2 moved as one body. The undoped stacks' and crystalline oxides' values were calculated beforehand in the DFT code, with the same PAW files. A threshold shift is the vacuum step of a blank, which is the same stack with a layer of HfO₂, less this stack's.", "check_against_measurements": "This method missed its check: for six elements, differences between mean shifts were 0.32 V off, where 0.25 was allowed and predicting no change gives 0.44. That supports a large change's direction, and not its size. The other quantities are unchecked. No measured shift was compared for Ce. No measured shift was compared for Ge.", "limits": "There is no silicon channel, gate metal or fixed charge, and the layer was put at the interface by hand. The potentials have no explicit long-range electrostatics. PET-MAD's energies favour large dipoles more than r²SCAN's do, so it probably exaggerates differences between layers. The slab's free faces can set its gap. The melt's height is fixed by an assumed volume for each oxide, which the added thickness mostly repeats.", "note": "This is one small glass. Its step scatters from glass to glass by 0.6 to 1.2 V, depending on the layer, so only the mean of many is a prediction. A state's shares are as the DFT code divides it among the atoms, and another division would give other shares.", "zero_of_the_shifts": "The blank only adds HfO₂ to HfO₂, which should shift nothing, yet its vacuum step lies 0.26 ± 0.05 V from that of the stack with no layer, for an unknown cause. So the zero of these shifts is unsure by about that much, and those from the blank were mostly more negative than the measured ones.", "threshold_shift_of_all_cells_V": {"mean": -0.392, "standard_error": 0.061, "cells": 122, "mean_from_the_stack_with_no_layer": -0.126}, "left_out_of_the_mean_because": "the gap was under 0.2 eV", "r2SCAN": {"vacuum_step_hafnia_less_silica_eV": -2.621, "slab_gap_eV": 0.029, "highest_filled_state_shares": {"Si": 0.05, "O": 0.95, "Hf": 0.0, "Ce": 0.0, "Ge": 0.0}, "lowest_empty_state_shares": {"Si": 0.0, "O": 0.04, "Hf": 0.0, "Ce": 0.96, "Ge": 0.0}, "threshold_shift_V": 0.755, "largest_force_left_eV_per_angstrom": 0.105, "dopants": {"Ce": {"effective_coordination_number": 4.35, "oxygen_bond_angstrom": 2.214, "share_of_its_oxygens_on_Si": 0.24, "share_of_its_oxygens_on_Hf": 0.76}, "Ge": {"effective_coordination_number": 4.41, "oxygen_bond_angstrom": 1.795, "share_of_its_oxygens_on_Si": 0.39, "share_of_its_oxygens_on_Hf": 0.56}}, "Si_O_Si_bridges": 41, "oxygens_on_one_Si": 14, "O_O_bonds": 0}, "structure_from_the_learned_potentials": {"cell_angstrom": [10.5, 10.5, 29.0], "elements": "Si O O O O Si O Si O O O O O O O O Si O O O O Si Si O Si Si Si Si O O O O O O O O O Si O O O Si Si O O O Si O Si Si Si Si O O Si O O O O O O O Si Si O O Si Si O Si O O O O O O O Hf O O O O O O Hf Hf Hf Hf Hf Hf Hf O O Hf Hf Hf Hf Hf Hf Hf Hf Hf Hf O O O O O Hf O O O Hf O O Hf O O O O O O O O O O O O O Hf O O Hf O O O O O Hf O O O O O O Ce O Ge O O O O Ce Ce Ge Ce O O O O O O O Ge Ge O O O", "tags": "000001100110010111111111100010001000000110111110011101001001010011111110221112121112121112222121111112212212211121221112221222122211222211122112111111111111111111111111", "positions_angstrom": [[9.438, 1.567, 7.21], [3.667, 6.087, 7.37], [10.252, 8.343, 5.59], [7.912, 2.169, 7.363], [0.241, 3.894, 8.491], [1.661, 7.318, 11.112], [6.3, 1.844, 11.687], [0.986, 3.529, 7.118], [6.335, 0.138, 7.125], [5.891, 6.925, 12.013], [8.42, 8.329, 12.708], [3.45, 8.221, 8.893], [4.907, 9.695, 5.233], [0.56, 1.486, 11.103], [9.073, 8.654, 8.089], [3.97, 0.887, 18.686], [7.31, 0.424, 15.579], [4.175, 3.016, 10.647], [1.395, 6.429, 9.741], [4.131, 0.46, 10.724], [3.01, 8.264, 11.406], [6.125, 7.434, 10.509], [3.576, 3.572, 12.037], [1.741, 6.197, 12.321], [0.122, 5.33, 9.385], [6.342, 1.71, 7.48], [2.511, 9.424, 8.303], [1.383, 8.343, 5.793], [7.069, 8.277, 18.222], [2.467, 2.821, 7.24], [5.47, 8.047, 7.173], [5.261, 2.635, 6.664], [4.177, 5.026, 12.35], [9.355, 0.16, 6.43], [1.267, 4.969, 6.444], [10.402, 2.577, 6.354], [9.43, 6.233, 8.83], [3.481, 10.419, 5.645], [10.253, 1.352, 8.604], [1.575, 10.139, 9.448], [5.28, 6.543, 9.437], [2.72, 5.62, 6.123], [6.97, 2.288, 13.087], [10.366, 4.801, 10.907], [5.889, 1.772, 9.066], [7.647, 7.574, 10.027], [0.874, 4.805, 12.167], [7.583, 8.795, 5.844], [6.082, 9.27, 6.309], [5.157, 1.733, 10.494], [4.259, 9.466, 11.367], [8.269, 7.275, 8.537], [2.229, 6.995, 5.359], [9.519, 10.024, 10.583], [9.071, 9.065, 6.501], [2.196, 9.582, 5.074], [3.94, 2.496, 13.23], [1.453, 8.596, 7.399], [3.56, 4.339, 5.457], [7.362, 6.549, 7.475], [3.37, 10.364, 7.285], [0.331, 8.126, 11.531], [4.518, 7.212, 8.182], [3.714, 2.834, 6.143], [6.33, 7.052, 14.552], [6.24, 3.488, 13.953], [9.651, 9.131, 11.959], [9.583, 3.343, 13.994], [5.626, 3.422, 20.209], [0.198, 0.454, 9.874], [1.951, 3.616, 12.029], [3.457, 1.497, 5.214], [0.28, 9.76, 21.899], [3.784, 1.986, 22.107], [3.944, 8.375, 18.147], [5.283, 6.329, 17.134], [2.017, 0.047, 15.763], [7.283, 0.514, 23.488], [0.226, 8.596, 16.107], [7.279, 9.76, 21.901], [9.305, 9.687, 18.037], [5.602, 6.005, 19.668], [6.879, 0.913, 18.884], [5.531, 6.921, 23.919], [7.432, 4.709, 19.696], [3.782, 0.513, 23.486], [8.713, 1.912, 18.636], [7.518, 9.687, 19.733], [2.274, 8.446, 16.63], [2.031, 8.352, 22.384], [9.032, 3.105, 22.403], [9.03, 4.479, 23.873], [2.032, 1.664, 23.923], [9.047, 7.743, 17.312], [5.531, 8.351, 22.383], [0.228, 9.771, 19.737], [5.438, 1.976, 17.679], [3.63, 5.262, 16.909], [3.587, 0.107, 14.434], [3.947, 4.515, 19.89], [3.415, 9.65, 19.69], [7.28, 5.771, 23.498], [3.78, 5.771, 23.497], [5.472, 8.792, 20.13], [9.03, 6.92, 23.919], [5.53, 9.725, 23.85], [9.132, 8.508, 20.307], [2.029, 4.479, 23.872], [5.532, 3.103, 22.404], [0.15, 7.141, 18.271], [3.716, 4.754, 14.92], [2.298, 6.519, 16.313], [0.281, 5.77, 23.496], [3.645, 3.374, 18.101], [3.779, 4.511, 21.918], [0.282, 0.514, 23.487], [1.871, 0.599, 20.251], [8.46, 1.254, 16.401], [3.552, 8.672, 15.098], [0.28, 4.512, 21.917], [5.531, 4.479, 23.872], [7.282, 4.513, 21.917], [1.871, 8.373, 20.322], [0.281, 1.989, 22.108], [9.034, 9.724, 23.851], [2.03, 6.92, 23.917], [7.002, 0.987, 14.083], [3.781, 7.234, 22.102], [0.28, 7.234, 22.1], [9.031, 8.35, 22.384], [9.147, 0.582, 20.093], [0.279, 1.82, 18.013], [2.033, 3.103, 22.403], [9.032, 1.663, 23.925], [7.281, 7.234, 22.1], [7.283, 1.989, 22.109], [2.247, 0.382, 13.047], [9.057, 5.821, 20.224], [2.142, 1.939, 18.841], [5.534, 1.663, 23.926], [2.032, 9.726, 23.852], [2.143, 3.392, 20.23], [8.834, 3.234, 20.129], [3.776, 9.759, 21.899], [5.978, 0.448, 16.452], [0.515, 5.991, 19.938], [4.618, 9.545, 12.946], [4.613, 3.221, 14.746], [10.099, 10.182, 13.147], [5.51, 8.934, 10.507], [8.891, 3.787, 15.365], [7.254, 3.342, 18.06], [7.276, 5.004, 16.103], [10.491, 0.188, 16.176], [5.482, 7.472, 18.578], [4.365, 6.83, 13.437], [0.151, 2.061, 14.142], [1.675, 9.761, 18.19], [10.449, 4.592, 13.463], [8.062, 5.859, 17.858], [8.71, 6.912, 15.454], [7.957, 9.414, 15.375], [4.072, 1.775, 15.644], [7.813, 7.946, 14.319], [0.693, 1.03, 12.775], [8.492, 2.828, 12.891], [5.466, 3.677, 16.385], [2.828, 5.759, 18.847]]}, "structure_after_r2SCAN": {"cell_angstrom": [10.5, 10.5, 29.0], "elements": "Si O O O O Si O Si O O O O O O O O Si O O O O Si Si O Si Si Si Si O O O O O O O O O Si O O O Si Si O O O Si O Si Si Si Si O O Si O O O O O O O Si Si O O Si Si O Si O O O O O O O Hf O O O O O O Hf Hf Hf Hf Hf Hf Hf O O Hf Hf Hf Hf Hf Hf Hf Hf Hf Hf O O O O O Hf O O O Hf O O Hf O O O O O O O O O O O O O Hf O O Hf O O O O O Hf O O O O O O Ce O Ge O O O O Ce Ce Ge Ce O O O O O O O Ge Ge O O O", "tags": "000001100110010111111111100010001000000110111110011101001001010011111110221112121112121112222121111112212212211121221112221222122211222211122112111111111111111111111111", "positions_angstrom": [[9.438, 1.567, 7.21], [3.667, 6.087, 7.37], [10.252, 8.343, 5.59], [7.912, 2.169, 7.363], [0.241, 3.894, 8.491], [1.72, 7.214, 11.081], [6.34, 1.663, 11.606], [0.986, 3.529, 7.118], [6.335, 0.138, 7.125], [5.961, 6.844, 11.97], [8.517, 8.114, 12.618], [3.45, 8.221, 8.893], [4.907, 9.695, 5.233], [0.576, 1.402, 11.109], [9.073, 8.654, 8.089], [4.021, 0.492, 18.499], [7.351, 0.109, 15.403], [4.195, 2.895, 10.507], [1.444, 6.324, 9.719], [4.126, 0.348, 10.698], [3.076, 8.137, 11.401], [6.16, 7.366, 10.469], [3.572, 3.495, 11.858], [1.737, 6.115, 12.315], [0.106, 5.313, 9.378], [6.342, 1.71, 7.48], [2.511, 9.424, 8.303], [1.383, 8.343, 5.793], [7.123, 7.908, 18.038], [2.467, 2.821, 7.24], [5.47, 8.047, 7.173], [5.261, 2.635, 6.664], [4.173, 4.957, 12.12], [9.355, 0.16, 6.43], [1.267, 4.969, 6.444], [10.402, 2.577, 6.354], [9.43, 6.233, 8.83], [3.481, 10.419, 5.645], [10.253, 1.352, 8.604], [1.578, 10.129, 9.442], [5.282, 6.504, 9.41], [2.72, 5.62, 6.123], [7.097, 2.036, 12.966], [10.298, 4.815, 10.907], [5.918, 1.693, 9.049], [7.667, 7.544, 9.984], [0.878, 4.722, 12.099], [7.583, 8.795, 5.844], [6.082, 9.27, 6.309], [5.167, 1.604, 10.446], [4.296, 9.359, 11.339], [8.277, 7.26, 8.49], [2.229, 6.995, 5.359], [9.529, 9.963, 10.573], [9.071, 9.065, 6.501], [2.196, 9.582, 5.074], [3.93, 2.441, 13.053], [1.453, 8.596, 7.399], [3.56, 4.339, 5.457], [7.39, 6.549, 7.412], [3.37, 10.364, 7.285], [0.416, 8.075, 11.437], [4.518, 7.212, 8.182], [3.714, 2.834, 6.143], [6.421, 6.721, 14.459], [6.346, 3.197, 13.858], [9.696, 9.002, 11.895], [9.678, 3.116, 13.918], [5.668, 2.985, 20.015], [0.189, 0.415, 9.85], [1.956, 3.565, 11.808], [3.457, 1.497, 5.214], [0.335, 9.34, 21.711], [3.839, 1.566, 21.919], [3.989, 7.985, 17.988], [5.326, 5.99, 16.973], [2.085, -0.272, 15.74], [7.338, 0.094, 23.3], [0.287, 8.254, 15.927], [7.333, 9.34, 21.713], [9.361, 9.308, 17.862], [5.658, 5.593, 19.487], [6.929, 0.507, 18.668], [5.585, 6.501, 23.731], [7.495, 4.319, 19.502], [3.837, 0.092, 23.298], [8.76, 1.524, 18.461], [7.582, 9.304, 19.545], [2.298, 8.087, 16.494], [2.086, 7.931, 22.195], [9.086, 2.684, 22.215], [9.084, 4.058, 23.684], [2.087, 1.244, 23.735], [9.116, 7.37, 17.149], [5.586, 7.931, 22.195], [0.277, 9.372, 19.56], [5.484, 1.65, 17.532], [3.68, 4.92, 16.759], [3.638, -0.175, 14.411], [4.013, 4.101, 19.714], [3.465, 9.261, 19.52], [7.335, 5.35, 23.31], [3.835, 5.351, 23.309], [5.53, 8.367, 19.954], [9.085, 6.5, 23.73], [5.584, 9.305, 23.662], [9.188, 8.1, 20.116], [2.084, 4.058, 23.684], [5.587, 2.683, 22.216], [0.232, 6.768, 18.088], [3.952, 4.61, 14.741], [2.354, 6.16, 16.144], [0.335, 5.35, 23.308], [3.695, 2.989, 17.93], [3.834, 4.091, 21.73], [0.337, 0.094, 23.298], [1.929, 0.206, 20.086], [8.487, 0.907, 16.27], [3.601, 8.351, 14.985], [0.335, 4.092, 21.729], [5.586, 4.059, 23.684], [7.336, 4.093, 21.729], [1.929, 7.954, 20.147], [0.336, 1.569, 21.92], [9.089, 9.303, 23.663], [2.085, 6.5, 23.729], [7.167, 0.696, 13.901], [3.836, 6.814, 21.914], [0.335, 6.814, 21.912], [9.086, 7.93, 22.196], [9.19, 0.187, 19.915], [0.321, 1.419, 17.84], [2.088, 2.683, 22.215], [9.087, 1.243, 23.737], [7.336, 6.814, 21.912], [7.338, 1.568, 21.921], [2.314, 0.173, 13.019], [9.128, 5.426, 20.044], [2.195, 1.522, 18.653], [5.589, 1.243, 23.738], [2.087, 9.305, 23.664], [2.213, 2.969, 20.052], [8.885, 2.843, 19.958], [3.831, 9.339, 21.71], [5.96, 0.166, 16.187], [0.589, 5.616, 19.761], [4.706, 9.427, 12.904], [4.682, 2.986, 14.57], [10.161, 10.006, 13.128], [5.551, 8.865, 10.473], [8.944, 3.51, 15.275], [7.303, 2.966, 17.9], [7.271, 4.721, 15.9], [10.505, -0.151, 15.944], [5.543, 7.1, 18.423], [4.402, 6.625, 13.363], [0.264, 1.864, 14.102], [1.746, 9.363, 18.066], [10.535, 4.386, 13.425], [8.113, 5.503, 17.689], [8.798, 6.582, 15.284], [7.997, 9.096, 15.238], [4.054, 1.565, 15.456], [7.882, 7.632, 14.182], [0.775, 0.843, 12.726], [8.614, 2.597, 12.783], [5.505, 3.36, 16.258], [2.876, 5.364, 18.695]]}, "run_times": ["melt and quench of 2 cells with the learned potential PET-MAD, 64 runs (168 atoms): 2,917 to 5,629 s each on 4 vCPUs (AMD EPYC, Intel Xeon).", "r²SCAN relaxation, 128 runs (168 atoms): 474 to 12,619 s each on 16 vCPUs (AMD EPYC, Intel Xeon).", "HSE06 single point, 4 runs (168 atoms): 518 to 1,249 s each on 16 vCPUs (AMD EPYC, Intel Xeon)."]}